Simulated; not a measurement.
{"formula": "KTlBr4", "space_group": "Pnna", "property": "surface energy and band edges", "of": {"face": "(1 0 1)", "termination": "K, with Br at 0.60 Å beneath it as cut"}, "method": {"name": "r²SCAN+rVV10 on a slab, with HSE06 for the band edges that are marked so", "program": "dft", "known_error": "In our tests on ten faces, ionisation energies were on average 0.4 eV off in HSE06 and 0.8 in r²SCAN, and up to 1.1 and 1.7 too low (MgO), and seven faces' affinities 0.3 and 0.4 eV off on average, and up to 0.9 and 1.2; the surface energy is untested."}, "notes": ["The cut breaks 9.0 K–Br (3.33 to 3.38 Å) bonds per nm², for the two new faces together.", "The slab is bare and stoichiometric. A learned potential (PET-OMat) chose its cut and starting positions, from which r²SCAN+rVV10 relaxed it, with its middle held. A reconstruction may have been missed.", "The remaining notes are on the crystal's structure and ground state.", "The gap of a halide in r²SCAN+rVV10 is typically 25 to 35% too narrow, by our tests.", "With spin–orbit coupling a gap in r²SCAN+rVV10 is usually too narrow, so it needn't be nearer the real one than the gap without."], "values": {"surface_energy_J_per_m2": 0.18, "ionisation_energy_eV": 6.37, "electron_affinity_eV": 4.29, "ionisation_energy_hse06_eV": 6.82, "electron_affinity_hse06_eV": 4.02, "gap_at_face_eV": 2.08, "tensile_surface_stress_averaged_over_directions_N_per_m": 0.1, "outer_atoms_move_out_from_slab_middle_A": {"K": -0.34}}, "structure": {"cell": {"a": 7.927, "b": 10.193, "c": 10.382}, "sites": [["K", "4d", 0.1779, 0.25, 0.25], ["Tl", "4c", 0.25, 0, 0.676], ["Br", "8e", 0.0088, 0.5462, 0.3232], ["Br", "8e", 0.1421, 0.6968, 0.959]], "relaxed_in": "r²SCAN+rVV10", "starting_structure": "a calculated one from the Materials Project", "slab": {"atoms": 72, "thickness_A": 18.9, "surface_cell": {"a": 10.19, "b": 13.06, "gamma": 90.0}}}, "ground_state": {"method": "r²SCAN+rVV10", "program": "dft", "energy_above_hull_meV_per_atom": 0, "magnetic_order": "none"}, "notes_on_the_results": {"notes": ["The values leave out spin–orbit coupling, which takes the crystal's gap from 2.08 to 1.96 eV, and can move both band edges.", "Another cut of this face gives 0.25 J/m²."]}, "run_times": {"this_property": ["The learned potential PET-OMat, first guess at the structure, which DFT may not use (24 atoms): 12 s on 4 vCPUs (AMD EPYC).", "The learned potential PET-OMat, screening and relaxations of candidate slabs, 3 runs (at most 128 atoms): from 1.8 min (1 face) to 11 min (14 faces) on 16 vCPUs (AMD EPYC), summing to 15 min.", "r²SCAN+rVV10 relaxation in a fixed cell, 8 runs (cell with vacuum): from 20 s (24 atoms, 6 k-points, 6 steps) to 1.9 min (72 atoms, 4 k-points, 9 steps) on 16 vCPUs (AMD EPYC), summing to 6.9 min.", "r²SCAN+rVV10 single point, 10 runs (cell with vacuum): from 11 s (24 atoms, 6 k-points) to 47 s (72 atoms, 4 k-points) on 16 vCPUs (AMD EPYC), summing to 3.9 min.", "r²SCAN+rVV10 single point, 5 runs (24 atoms): from 15 s (18 k-points) to 30 s (4 k-points, cell with vacuum) on 4 vCPUs (AMD EPYC), summing to 1.8 min.", "r²SCAN+rVV10 single point with band energies, 5 runs: from 9 s (24 atoms, 3×3×3 k-mesh, bands at 1 k-point) to 85 s (72 atoms, 4 k-points, bands at 12 k-points, cell with vacuum) on 16 vCPUs (AMD EPYC), summing to 4.3 min.", "r²SCAN+rVV10 single point with band energies (24 atoms, 12 k-points, bands at 1 k-point): 19 s on 4 vCPUs (AMD EPYC).", "HSE06 single point with band energies (24 atoms, 12 k-points, bands at 2 k-points): 26 s on 32 vCPUs (AMD EPYC).", "HSE06 single point, 4 runs (cell with vacuum): from 38 s (24 atoms, 4 k-points) to 79 s (48 atoms, 2 k-points) on 16 vCPUs (AMD EPYC), summing to 3.7 min.", "Together these used 9.4 vCPU-hours.", "These runs were for 4 cuts of its faces together."]}}